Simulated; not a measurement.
{"formula": "Sr2CaGa2", "space_group": "P4/mbm", "property": "magnetic ground state among collinear orders", "method": {"name": "r²SCAN", "program": "dft", "known_error": "On metals with no moment on V to Ni or in an f shell in our tests, it told rightly whether a magnet has a net moment or is an antiferromagnet in 4 of 7, gave moments to 7 of 18 that have no magnetic order, and made weak magnets' moments several times too large. Its competing phases and elements may have used any of our builds. Put on one zero, their energies agreed within 0.13 meV per atom in nine of ten, but about one magnetic run in fifty ended in another state."}, "notes": ["The moments are spins alone, and a site's is that within a sphere whose radius is about 0.4 of its atom's shortest bond.", "The polarisation is averaged over about 0.1 eV."], "caution": "Some of these results are doubtful; see the notes after them.", "structure": {"cell": {"a": 8.208, "c": 4.858}, "sites": [["Sr", "4g", 0.1749, 0.6749, 0], ["Ca", "2b", 0, 0, 0.5], ["Ga", "4h", 0.3925, 0.8925, 0.5]], "relaxed_in": "r²SCAN", "starting_structure": "a calculated one from the Alexandria database"}, "values": {"magnetic_order": "ferromagnetic", "kind_of_order_is_decided_in_this_method": false, "net_moment_μB_per_formula_unit": 0.23, "magnetisation_T": 0.017, "site_moments_μB": {"Ca": 0.05}, "spin_polarisation_at_fermi_level_percent": 19, "list_of_orders": [{"order": "parallel spins", "energy_meV_per_magnetic_atom": 0}, {"order": "no moments", "energy_meV_per_magnetic_atom": 21}]}, "ground_state": {"method": "r²SCAN", "program": "dft", "energy_above_hull_meV_per_atom": 67}, "notes_on_the_results": {"notes": ["By their coarse meshes of k-points, the list's energies can be several meV off.", "The crystal's relaxation moved far from the starting structure.", "The magnetic order is undecided, since no order with opposed spins was tried. The values are for parallel spins. DFT often gives a metal weak moments that the real one lacks, so this one's may not be real.", "This is the lowest state found from two collinear starts. The list's distances and energies, per Ca, are from rougher runs with fewer k-points, on the structure relaxed from parallel spins. With the full k-points, and relaxed only where that promised a gain, the best other state lies 22 meV per Ca higher. Most of the moment lies outside the spheres of the atoms that count as magnetic, so these energies aren't couplings between those atoms' spins."]}}